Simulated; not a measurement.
{"formula": "Ag(O2)2F", "space_group": "C2/m", "property": "infrared spectrum", "method": {"name": "r²SCAN+rVV10, from the harmonic vibrations at Γ and the Born charges, with those charges from Berry phases, and with the electronic permittivity in HSE06", "program": "dft", "known_error": "In our tests of r²SCAN on 200 measured infrared and Raman lines of 41 crystals, half of the frequencies were within 1.6% and nine in ten within 7%, soft ones worst, but no intensity was compared with a measurement; none of those tests was on a magnet."}, "notes": ["In our tests HSE06's electronic permittivity was 5% below the measured one in MnO, and 7 to 25% below PBEsol+U's in four oxides.", "By symmetry, the optical modes are 3Ag + 3Bg, seen in Raman spectra alone; and 4Au + 5Bu, seen in infrared spectra alone.", "Only a few kinds of bond are examined in naming a mode's motion, so it may also stretch others.", "The magnetic order has less symmetry than the atoms, and the modes are averaged over its domains, so any splitting that it causes is left out.", "The lines are at their harmonic, transverse frequencies. Stability away from Γ wasn't calculated. Intensities are areas, averaged over directions and for a mole of the formula as it's written. A relative one has the largest as 100, and is null where symmetry forbids the line. Brackets give the direction of the field that is absorbed. Only the main shares of the kinetic energy are given.", "The remaining notes are on the crystal's structure and ground state.", "Where the moments lie on non-metals, the gap in r²SCAN+rVV10 can be far narrower than a hybrid functional's.", "r²SCAN+rVV10 can choose the wrong magnetic order, or give one to a crystal that really has none."], "values": {"infrared_active_lines": 9, "strongest_line_cm-1": 563, "its_intensity_km_per_mol": 133, "total_intensity_km_per_mol": 197, "highest_polar_longitudinal_frequency_cm-1": 1488, "lines": [{"frequency_cm-1": 41, "symmetry": "Bu (⊥ b)", "relative_intensity": 2, "raman_active": false, "kinetic_energy": "O 56%, Ag 33%", "motion": "shifts O₂ groups"}, {"frequency_cm-1": 58, "symmetry": "Au (∥ b)", "relative_intensity": 4, "raman_active": false, "kinetic_energy": "O 46%, Ag 43%"}, {"frequency_cm-1": 81, "symmetry": "Bu (⊥ b)", "relative_intensity": 3, "raman_active": false, "kinetic_energy": "O 55%, Ag 38%"}, {"frequency_cm-1": 97, "symmetry": "Bg", "relative_intensity": null, "raman_active": true, "kinetic_energy": "O 100%", "motion": "shifts O₂ groups"}, {"frequency_cm-1": 128, "symmetry": "Ag", "relative_intensity": null, "raman_active": true, "kinetic_energy": "O 100%", "motion": "shifts O₂ groups"}, {"frequency_cm-1": 131, "symmetry": "Bg", "relative_intensity": null, "raman_active": true, "kinetic_energy": "O 100%", "motion": "shifts O₂ groups"}, {"frequency_cm-1": 173, "symmetry": "Bu (⊥ b)", "relative_intensity": 18, "raman_active": false, "kinetic_energy": "F 77%, O 23%"}, {"frequency_cm-1": 189, "symmetry": "Au (∥ b)", "relative_intensity": 17, "raman_active": false, "kinetic_energy": "F 79%, O 21%"}, {"frequency_cm-1": 226, "symmetry": "Bg", "relative_intensity": null, "raman_active": true, "kinetic_energy": "O 100%", "motion": "turns O₂ groups"}, {"frequency_cm-1": 229, "symmetry": "Bu (⊥ b)", "relative_intensity": 0, "raman_active": false, "kinetic_energy": "O 99%", "motion": "turns O₂ groups"}, {"frequency_cm-1": 235, "symmetry": "Au (∥ b)", "relative_intensity": 0, "raman_active": false, "kinetic_energy": "O 99%", "motion": "turns O₂ groups"}, {"frequency_cm-1": 237, "symmetry": "Ag", "relative_intensity": null, "raman_active": true, "kinetic_energy": "O 100%", "motion": "turns O₂ groups"}, {"frequency_cm-1": 563, "symmetry": "Bu (⊥ b)", "relative_intensity": 100, "raman_active": false, "kinetic_energy": "F 85%", "motion": "stretches Ag–F"}, {"frequency_cm-1": 1488, "symmetry": "Au (∥ b)", "relative_intensity": 5, "raman_active": false, "kinetic_energy": "O 100%", "motion": "stretches O–O"}, {"frequency_cm-1": 1552, "symmetry": "Ag", "relative_intensity": null, "raman_active": true, "kinetic_energy": "O 100%", "motion": "stretches O–O"}]}, "structure": {"cell": {"a": 4.911, "b": 8.453, "c": 4.125, "beta": 104.34}, "sites": [["Ag", "2a", 0, 0, 0], ["O", "8j", 0.027, 0.3312, 0.6513], ["F", "2c", 0, 0, 0.5]], "relaxed_in": "r²SCAN+rVV10", "starting_structure": "a calculated one from the Alexandria database"}, "ground_state": {"method": "r²SCAN+rVV10", "program": "dft", "energy_above_hull_meV_per_atom": 67, "magnetic_order": "antiferromagnetic"}, "notes_on_the_results": {"notes": ["The Born charges, as means over directions and each element's atoms, are 0.89 for Ag, 0.02 for O and −0.96 for F. A line's dipole needn't follow from the mean Born charges, since their principal values run from 0.55 to 1.55 for Ag and from −1.47 to −0.70 for F.", "The remaining notes are on the crystal's structure and ground state.", "The crystal's relaxation began in space group P-1 with 6 atoms in the primitive cell, and ended within 0.03 Å of the higher symmetry of space group C2/m."]}, "run_times": {"this_property": ["r²SCAN+rVV10 finite-difference Γ-point phonons with their ground state, 2 runs (6 atoms, spin-polarised): 2.6 min (324 k-points) and 7.6 min (1,080 k-points) on 16 vCPUs (Intel Xeon).", "r²SCAN+rVV10 single point with Berry-phase polarisation, 19 runs (6 atoms, 576 k-points, spin-polarised): 12 to 24 s each on 16 vCPUs (Intel Xeon), summing to 5.7 min.", "HSE06 single point (6 atoms, 120 k-points, spin-polarised): 24 s on 16 vCPUs (Intel Xeon).", "HSE06 DFPT permittivity and Born charges with their ground state (6 atoms, 120 k-points, further k-points of its own for the field's response, spin-polarised): 3.4 min on 16 vCPUs (Intel Xeon).", "Together these used 5.2 vCPU-hours."]}}